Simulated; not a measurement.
{"formula": "Zr4In5Al2", "space_group": "P2/m", "property": "magnetic ground state among collinear orders", "method": {"name": "r²SCAN", "program": "dft", "known_error": "On metals with no moment on V to Ni or in an f shell in our tests, it told rightly whether a magnet has a net moment or is an antiferromagnet in 4 of 7, gave moments to 7 of 18 that have no magnetic order, and made weak magnets' moments several times too large. Its competing phases and elements may have used any of our builds. Put on one zero, their energies agreed within 0.13 meV per atom in nine of ten, but about one magnetic run in fifty ended in another state."}, "notes": ["The moments are spins alone, and a site's is that within a sphere whose radius is about 0.4 of its atom's shortest bond.", "A label such as Zr1 counts that element's sites, in the structure's order.", "The polarisation is averaged over about 0.1 eV."], "caution": "Some of these results are doubtful; see the notes after them.", "structure": {"cell": {"a": 7.573, "b": 3.189, "c": 9.674, "beta": 94.37}, "sites": [["Zr", "2m", 0.2352, 0, 0.5554], ["Zr", "2m", 0.3294, 0, 0.1236], ["In", "1b", 0, 0.5, 0], ["In", "2n", 0.0626, 0.5, 0.3061], ["In", "2n", 0.3187, 0.5, 0.8402], ["Al", "2n", 0.4399, 0.5, 0.3691]], "relaxed_in": "r²SCAN", "starting_structure": "a calculated one from the Alexandria database"}, "values": {"magnetic_order": "ferromagnetic", "kind_of_order_is_decided_in_this_method": false, "net_moment_μB_per_formula_unit": 0.24, "magnetisation_T": 0.012, "site_moments_μB": {"Zr1": 0.06}, "spin_polarisation_at_fermi_level_percent": 11, "list_of_orders": [{"order": "parallel spins", "energy_meV_per_magnetic_atom": 0}, {"order": "no moments", "energy_meV_per_magnetic_atom": 1.4}]}, "ground_state": {"method": "r²SCAN", "program": "dft", "energy_above_hull_meV_per_atom": 45}, "notes_on_the_results": {"notes": ["By their coarse meshes of k-points, the list's energies can be several meV off.", "The magnetic order is undecided, since the lowest states are too close to rank with confidence. The values are for one of them. DFT often gives a metal weak moments that the real one lacks, so this one's may not be real.", "This is the lowest state found from seven collinear starts. The list's distances and energies, per magnetic atom, are from rougher runs with fewer k-points, on the structure relaxed from parallel spins. With the full k-points, and relaxed only where that promised a gain, the best other state lies 1.2 meV per magnetic atom higher. The atoms that count as magnetic here are half of the Zr."]}}